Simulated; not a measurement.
{"formula": "ScTi2Pt2In3", "space_group": "Amm2", "property": "relaxed structure and formation energy", "method": {"name": "r²SCAN", "program": "dft", "known_error": "On alloys and other crystals with few anions or none in our tests, it missed measured formation enthalpies by 0.05 eV per atom and volumes by 1.5% on average. Its competing phases and elements may have used any of our builds. Put on one zero, their energies agreed within 0.13 meV per atom in nine of ten, but about one magnetic run in fifty ended in another state."}, "notes": ["A learned potential took the relaxation's first steps, and DFT finished it. No distortion of lower symmetry was looked for, except any that an order of spins or orbitals brings, so the crystal may be unstable against one.", "The values with spin–orbit coupling rest on a further run, with no atom moved. All the others leave it out.", "The hull is built from a list of measured and predicted phases of these elements, in the same method. Most of those were relaxed by a learned potential and then loosely by DFT, which in a few left the potential's cell as it was.", "In our tests the cohesive energies of 22 transition metals missed by 0.4 eV per atom on average, and a compound carries its elements' errors in proportion.", "The states at the Fermi level are averaged over about 0.1 eV.", "A label such as In1 counts that element's sites, in the structure's order.", "Our list of phases has no other structure of this formula, so none was compared."], "structure": {"cell": {"a": 3.211, "b": 12.78, "c": 7.333}, "sites": [["Sc", "2a", 0, 0, 0], ["Ti", "4d", 0, 0.2079, 0.3697], ["Pt", "4e", 0.5, 0.1709, 0.0827], ["In", "2b", 0.5, 0, 0.3506], ["In", "4e", 0.5, 0.1187, 0.6985]], "relaxed_in": "r²SCAN", "before_relaxation": {"source": "a calculated one from the Open Quantum Materials Database", "space_group": "Amm2", "cell": {"a": 3.19, "b": 12.869, "c": 7.396}, "sites": [["Sc", "2a", 0, 0, 0], ["Ti", "4d", 0, 0.2066, 0.3727], ["Pt", "4e", 0.5, 0.1706, 0.0843], ["In", "2b", 0.5, 0, 0.3517], ["In", "4e", 0.5, 0.1192, 0.6998]]}}, "values": {"formation_energy_eV_per_atom": -0.734, "energy_above_hull_meV_per_atom": 14, "cohesive_energy_eV_per_atom": 4.73, "band_gap_eV": 0.0, "states_at_fermi_level_per_eV_per_atom": 0.47, "unenhanced_sommerfeld_coefficient_mJ_per_K2_per_mol_of_atoms": 1.12, "density_g_per_cm3": 9.66, "volume_Å3_per_atom": 18.81, "magnetic_order": "none", "formation_energy_with_spin_orbit_eV_per_atom": -0.728, "band_gap_with_spin_orbit_eV": 0.0, "states_at_fermi_level_with_spin_orbit_per_eV_per_atom": 0.48, "dimensions_of_bonding": 3, "is_polar": true, "nearest_neighbours_Å": {"Ti–Pt": 2.69, "Sc–Pt": 2.78, "Pt–In": 2.82}, "neighbours": {"Sc": "4 Pt at 2.78 Å, 6 In (2 at 3.03 and 4 at 3.13 Å) and 2 Sc at 3.21 Å", "Ti": "4 Pt (2 at 2.69 and 2 at 2.72 Å), 6 In (2 at 3.01 and 4 at 3.11 Å) and 2 Ti at 3.21 Å", "Pt": "4 Ti (2 at 2.69 and 2 at 2.72 Å), 2 Sc at 2.78 Å, 3 In (1 at 2.82, 1 at 2.90 and 1 at 2.94 Å) and 2 Pt at 3.21 Å", "In1": "2 Pt at 2.94 Å, 4 In (2 at 2.97 and 2 at 3.21 Å), 2 Sc at 3.03 Å and 4 Ti at 3.11 Å", "In2": "2 Pt at 2.82 and 2.90 Å, 4 In (1 at 2.97, 1 at 3.03 and 2 at 3.21 Å), 4 Ti (2 at 3.01 and 2 at 3.11 Å) and 2 Sc at 3.13 Å"}, "shortest_distances_of_other_pairs_Å": {"Sc–Ti": 3.8}, "lowest_mixture_of_other_formulas": [{"formula": "Ti3Pt2In3", "space_group": "P-62m", "share_of_atoms": 0.667, "formation_energy_eV_per_atom": -0.642, "structure_is_from": "Alexandria"}, {"formula": "Sc3Pt2In3", "space_group": "P-62m", "share_of_atoms": 0.333, "formation_energy_eV_per_atom": -0.958, "structure_is_from": "OQMD"}], "energy_above_that_mixture_meV_per_atom": 14}, "notes_on_the_results": {"notes": ["The formation energy is relative to hcp Sc (ferromagnetic in r²SCAN, unlike the real metal; the moments lower that metal by about 40 meV per Sc atom), ω-Ti (lower in r²SCAN than its usual form), fcc Pt and tetragonal In.", "No lower state came from starting with parallel or opposed spins."]}, "run_times": {"relaxation_and_ground_state": ["The learned potential PET-MAD, first guess at the structure, which DFT may not use (8 atoms): 10 s on 4 vCPUs (AMD EPYC).", "r²SCAN single point, 7 runs (8 atoms): from 13 s (288 k-points, light settings) to 36 s (288 k-points, spin-polarised, light settings) on 4 vCPUs (AMD EPYC), summing to 2.8 min.", "r²SCAN single point, 5 runs (spin-polarised, light settings): from 16 s to 28 s (both of those: 16 atoms, 144 k-points) on 16 vCPUs (AMD EPYC), summing to 1.7 min.", "r²SCAN relaxation, 2 runs (8 atoms): 11 s (240 k-points, 5 steps) and 14 s (600 k-points, 4 steps) on 16 vCPUs (AMD EPYC).", "r²SCAN single point with band energies (8 atoms, 288 k-points, bands at 256 k-points): 16 s on 16 vCPUs (AMD EPYC).", "r²SCAN single point with density of states (8 atoms, 144 k-points, 1,152-point k-mesh for the density of states): 11 s on 16 vCPUs (AMD EPYC).", "r²SCAN+SOC single point with density of states (8 atoms, 144 k-points, 1,152-point k-mesh for the density of states): 33 s on 16 vCPUs (AMD EPYC).", "Together these used 62 vCPU-minutes."]}}